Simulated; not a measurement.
{"formula": "CuZn2AlTe4", "space_group": "I-42m", "property": "Seebeck coefficient against doping and temperature", "of": {"carriers": "electrons"}, "method": {"name": "Boltzmann equation at a constant relaxation time, on HSE06's bands with spin–orbit coupling, as our own script fitted them to its levels and r²SCAN's", "program": "The DFT code and BoltzTraP2 26.3.1"}, "notes": ["BoltzTraP2 interpolated the bands from 176 k-points that symmetry leaves distinct, and misses further points near the edges by about 2 meV.", "Each mass is that of one parabolic band with as many electrons and the same conductivity or Seebeck coefficient.", "The values without an axis are for grains of all orientations side by side.", "While one sign of carrier conducts, the coefficient depends on how the relaxation time changes with energy, and not on its length. The second set of values has scattering in proportion to the density of states, which in doped crystals missed measurements by more, nearly always falling short, and sometimes had the wrong sign.", "Doping only moves the Fermi level in the static crystal's bands, which is crude at 10²¹ per cm³. Phonon drag and polarons are left out, and whether the crystal can be so doped or so heated isn't calculated.", "The remaining notes are on the crystal's structure and ground state.", "r²SCAN+rVV10 puts Cu's and Ag's filled d levels too high, so such a compound's gap is typically 0.6 to 1.1 eV too narrow, and can close.", "With spin–orbit coupling a gap in r²SCAN+rVV10 is usually too narrow, so it needn't be nearer the real one than the gap without."], "caution": "Some of these results are doubtful; see the notes after them.", "values": {"net_doping_per_cm3": [1e+18, 1e+19, 1e+20, 1e+21], "seebeck_coefficient_microvolt_per_K": {"300 K": [-251, -116, -80, -53], "600 K": [-421, -256, -168, -97], "900 K": [-573, -387, -243, -131]}, "seebeck_coefficient_with_scattering_by_density_of_states_microvolt_per_K": {"300 K": [-188, -30, 1, -14], "600 K": [-285, -105, -1, -13], "900 K": [-379, -188, -41, -12]}, "seebeck_coefficient_by_axis_microvolt_per_K": {"a": {"300 K": [-252, -118, -82, -53], "600 K": [-425, -260, -169, -97], "900 K": [-577, -390, -245, -133]}, "c": {"300 K": [-248, -112, -74, -54], "600 K": [-412, -246, -164, -96], "900 K": [-564, -378, -239, -127]}}, "conductivity_over_relaxation_time_1e18_per_ohm_m_s": {"300 K": [0.19, 1.7, 11, 75], "600 K": [0.15, 1.4, 10, 71], "900 K": [0.11, 1.0, 8.9, 67]}, "conductivity_over_relaxation_time_by_axis_1e18_per_ohm_m_s": {"a": {"300 K": [0.19, 1.7, 12, 79], "600 K": [0.15, 1.4, 11, 76], "900 K": [0.11, 1.1, 9.6, 72]}, "c": {"300 K": [0.18, 1.6, 9.3, 65], "600 K": [0.14, 1.2, 8.6, 61], "900 K": [0.094, 0.91, 7.6, 56]}}, "fermi_level_above_the_conduction_band_bottom_eV": {"300 K": [0.0, 0.1, 0.25, 0.45], "600 K": [-0.09, 0.04, 0.21, 0.44], "900 K": [-0.23, -0.05, 0.15, 0.41]}, "conductivity_mass_in_electron_masses": {"300 K": [0.15, 0.17, 0.25, 0.38], "600 K": [0.19, 0.21, 0.28, 0.39], "900 K": [0.26, 0.27, 0.32, 0.42]}, "seebeck_mass_in_electron_masses": {"300 K": [0.15, 0.2, 0.6, 1.8], "600 K": [0.28, 0.36, 0.78, 1.7], "900 K": [0.62, 0.67, 0.99, 1.7]}, "highest_power_factor_over_relaxation_time_1e10_W_per_m_K2_s": {"300 K": 21, "600 K": 67, "900 K": 110}, "doping_at_that_power_factor_per_cm3": {"300 K": 9e+20, "600 K": 1e+21, "900 K": 1e+21}, "seebeck_coefficient_at_that_power_factor_microvolt_per_K": {"300 K": -57, "600 K": -97, "900 K": -131}, "with_a_coefficient_of_at_least_100_microvolt_per_K": {"highest_power_factor_over_relaxation_time_1e10_W_per_m_K2_s": {"300 K": 3.8, "600 K": 67}, "doping_at_that_power_factor_per_cm3": {"300 K": 3e+19, "600 K": 9e+20}, "seebeck_coefficient_at_that_power_factor_microvolt_per_K": {"300 K": -100, "600 K": -100}}, "gap_of_these_bands_eV": 2.04}, "structure": {"cell": {"a": 6.049, "c": 12.053}, "sites": [["Cu", "2a", 0, 0, 0], ["Zn", "4d", 0, 0.5, 0.25], ["Al", "2b", 0, 0, 0.5], ["Te", "8i", 0.2457, 0.2457, 0.1226]], "relaxed_in": "r²SCAN+rVV10", "starting_structure": "a calculated one from the Alexandria database"}, "ground_state": {"method": "r²SCAN+rVV10", "program": "dft", "energy_above_hull_meV_per_atom": 0, "magnetic_order": "none"}, "notes_on_the_results": {"notes": ["The bands are r²SCAN's, corrected by a fit to HSE06's own levels at 54 k-points. Near the edges the fit misses a point that is left out of it by about 7 meV, on average.", "The bands have a gap of 2.04 eV, against a gap of 1.54 eV in r²SCAN with spin–orbit coupling.", "Within 0.3 eV of their bottom, the conduction bands have minima at Γ (one valley) and at the zone-boundary point k = (0.5, 0.5, 0) (2 valleys, 0.15 eV higher). Here k is in the reciprocal axes of the conventional cell. Valleys with a barrier of under 15 meV between them count as one.", "The highest power factor is sought among the dopings of 10¹⁷ to 10²¹ per cm³ that give the coefficient the carriers' own sign, and leave the Fermi level within 0.5 eV of the gap. At 600 and 900 K it is still rising at one of those limits. At 300 and 600 K its coefficient is under 100 μV/K in size, so the carriers' own conduction of heat would leave a poor thermoelectric."], "on_the_method": {"known_error": "In our only tests with gaps over 1 eV in r²SCAN, on three oxides and TiCoSb, whose gaps reach 2.2 eV, it fell short of all 14 measured coefficients, typically by a third."}}, "run_times": {"this_property": ["r²SCAN single point, 2 runs (8 atoms): 7 s (75 k-points) and 10 s (200 k-points) on 4 vCPUs (AMD EPYC).", "r²SCAN single point with band energies, 2 runs (8 atoms, 75 k-points): 7 s (bands at 13 k-points) and 11 s (bands at 49 k-points) on 4 vCPUs (AMD EPYC).", "r²SCAN+SOC single point with band energies, 4 runs (8 atoms, 75 k-points): from 15 s (bands at 15 k-points) to 43 s (bands at 100 k-points) on 16 vCPUs (AMD EPYC), summing to 1.9 min.", "r²SCAN+SOC single point with band energies, 4 runs (8 atoms, 75 k-points): from 26 s (bands at 2 k-points) to 33 s (bands at 4 k-points) on 4 vCPUs (AMD EPYC), summing to 2.0 min.", "Gaussian-process model of a hybrid's correction to the bands, 4 runs: 1 to 3 s each on 4 vCPUs (Intel Xeon), summing to 8 s.", "HSE06+SOC single point with band energies, 3 runs (8 atoms, 16 k-points, light settings): from 3.8 min to 4.3 min (both of those: bands at 15 k-points) on 16 vCPUs (AMD EPYC), summing to 12 min.", "BoltzTraP2, band interpolation and Boltzmann transport (8 atoms, 16 bands, 176 irreducible k-points): 17 s on 4 vCPUs (Intel Xeon).", "BoltzTraP2, band interpolation and search for valleys (8 atoms, 16 bands, 176 irreducible k-points): 12 s on 4 vCPUs (Intel Xeon).", "Together these used 3.9 vCPU-hours."]}}